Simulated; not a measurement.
{"formula": "BiP3O9", "space_group": "P2_1/c", "property": "band gap", "method": {"name": "HSE06, without phonons or spin–orbit coupling, but for the values that name the coupling", "program": "dft", "known_error": "In our tests on 56 compounds of Tl, Pb or Bi, HSE06 without spin–orbit coupling missed the measured gap by 0.5 eV on average, and was usually too wide."}, "notes": ["HSE06's band edges were sought on its k-mesh, at points where the ground state's bands lie at or near their edges, and where its own levels pointed to a narrower gap. So a place that symmetry doesn't fix is usually taken from those bands, and is only rough.", "The change that spin–orbit coupling makes to the gap is from HSE06 made self-consistent with it.", "HSE06's band edges weren't searched for again with the coupling, so its gap with that may really be narrower.", "In our tests on 16 gaps under 4 eV, HSE06 with the coupling was 0.2 eV narrower than measured on average, and it can be 1 eV narrower in an ionic crystal.", "Coordinates of k are in the reciprocal axes of the conventional cell."], "caution": "The crystal's structure or ground state is in some doubt; see the notes after the results.", "structure": {"cell": {"a": 7.19, "b": 6.946, "c": 13.769, "beta": 93.43}, "sites": [["Bi", "4e", 0.242, 0.1366, 0.0677], ["P", "4e", 0.234, 0.6859, 0.3637], ["P", "4e", 0.2939, 0.1023, 0.3235], ["P", "4e", 0.2943, 0.6079, 0.1588], ["O", "4e", 0.0869, 0.6113, 0.4273], ["O", "4e", 0.189, 0.5946, 0.8428], ["O", "4e", 0.1978, 0.5866, 0.2602], ["O", "4e", 0.207, 0.0343, 0.5886], ["O", "4e", 0.2162, 0.1786, 0.228], ["O", "4e", 0.2838, 0.2312, 0.4083], ["O", "4e", 0.2981, 0.6863, 0.6307], ["O", "4e", 0.4299, 0.6596, 0.4032], ["O", "4e", 0.4991, 0.5302, 0.1898]], "relaxed_in": "r²SCAN", "starting_structure": "a measured one from the Crystallography Open Database"}, "values": {"band_gap_eV": 6.21, "gap_type": "indirect, but nearly direct", "valence_top_at": "zone-boundary point k = (0.5, 0, 0)", "conduction_bottom_at": "near k = (0.5, 0.3, 0)", "least_direct_gap_eV": 6.24, "least_direct_gap_at": "near k = (0.5, 0.25, 0)", "band_gap_with_spin_orbit_eV": 5.12, "gap_type_with_spin_orbit": "indirect", "least_direct_gap_with_spin_orbit_eV": 5.15}, "ground_state": {"method": "r²SCAN", "program": "dft", "energy_above_hull_meV_per_atom": 0, "band_gap_eV": 5.34, "band_gap_with_spin_orbit_eV": 4.26, "magnetic_order": "none"}, "notes_on_the_results": {"notes": ["At their nearest, the two edges' k-points lie 0.27 Å⁻¹ apart.", "The remaining notes are on the crystal's structure and ground state.", "The ground state's band edges weren't searched for again with spin–orbit coupling, so its gap with that may be too wide."]}, "run_times": {"this_property": ["HSE06 single point with band energies, 2 runs (52 atoms, 8 k-points): 66 s (bands at 6 k-points) and 82 s (bands at 2 k-points) on 16 vCPUs (AMD EPYC).", "HSE06+SOC single point with band energies (52 atoms, 8 k-points, bands at 2 k-points): 10 min on 32 vCPUs (Intel Xeon).", "Together these used 6.2 vCPU-hours."]}}